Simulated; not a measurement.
{"material": "amorphous P₀.₈Hf₀.₂O₁.₇₅N₀.₄₄ on GaN", "family": "amorphous insulators on GaN and silicon carbide", "design": {"channel": "GaN", "host": "P", "guest": "Hf", "share": 0.2, "nitrogen": 0.2}, "what": "one periodic stack of amorphous P₀.₈Hf₀.₂O₁.₇₅N₀.₄₄ and GaN(0001), with two interfaces", "formula": "Ga120Hf7H18N137O70P29", "method": "Quenched from the melt with the learned potential PET-MAD, and partly relaxed in r²SCAN with the channel's inner planes held. The barriers use this stack's line-up, HSE06 edges for the channel, and dielectric-dependent PBE0 edges for the vibrating glass. The channel is two mirrored halves, whose backs are capped with hydrogen and face each other across a gap.", "check_against_measurements": {"summary": "Barriers for holes were compared with 18 photoemission values from three groups, mostly of simple oxides on GaN. A change of insulator within one group's values was 0.63 eV off, against 1.03 eV for predicting no change, but among the metal oxides alone it was hardly better than predicting no change. Barriers for electrons failed the same check (1.6 eV off, no better than no change), and oxynitrides, the interface's own dipole and the other properties are unchecked.", "properties": {"barrier for holes": {"bar": "missed, with an error in a change of 0.63 eV, where 0.5 was allowed and predicting no change gives 1.03", "least_change_taken_as_resolved": "0.65 eV"}}, "failed": {"barrier for electrons": "an error in a change of 1.63 eV, against a bar of 0.50 and 1.60 for predicting no change"}}, "known_limit": "Against 12 measured cases on GaN and SiC, ten of this method's conduction edges were within about 0.8 eV, as often high as low. MgO's was about 3 eV too low, and that of an oxide of Al and Ti 1.5 eV too high. So a change in the barrier for electrons between insulators was no better than predicting none.", "caveats": ["By our own rule, a cell is partly crystallised if its cations' strongest Bragg peak is over half a perfect crystal's. Glassy ones have 0.15 to 0.4 of it, and some lie between.", "The hybrid's gaps of these glasses can miss those of real films by about 2 eV either way. Silica's is 9.9 eV against a measured 8.9 (Afanas'ev and Stesmans, 2000), and MgO's barriers on GaN are 2.3 eV for holes and 0.1 for electrons, against a measured 1.2 and 2.8 (Supardan and colleagues, 2019)."], "quench_ps": 13.8, "partly_crystallised": false, "strongest_bragg_peak_of_the_cations": 0.264, "barriers_ev": {"electrons": null, "holes": null}, "r2scan_gap_at_one_k_point_ev": 0.014, "largest_force_left_ev_angstrom": 0.165, "structure_from_learned_potential": {"lattice_angstrom": [[9.567, 5.524, 0.0], [-9.567, 5.524, 0.0], [0.0, 0.0, 49.158]], "sites_fractional": [["Ga", 0.0122, 0.5079, 0.5749], ["Ga", 0.1741, 0.8332, 0.5712], ["Ga", 0.9945, 0.9941, 0.572], ["Ga", 0.1772, 0.3309, 0.5755], ["Ga", 0.3378, 0.6701, 0.5685], ["Ga", 0.3301, 0.1619, 0.5687], ["Ga", 0.5045, 0.5004, 0.5704], ["Ga", 0.667, 0.8366, 0.5699], ["Ga", 0.5022, 0.0024, 0.5714], ["Ga", 0.6648, 0.3297, 0.5706], ["Ga", 0.8364, 0.6665, 0.5655], ["Ga", 0.8363, 0.1692, 0.5721], ["N", 0.1698, 0.668, 0.5561], ["N", 0.3355, 0.9992, 0.5562], ["N", 0.1609, 0.1601, 0.5582], ["N", 0.3378, 0.4994, 0.5586], ["N", 0.502, 0.8372, 0.5562], ["N", 0.4982, 0.3312, 0.5574], ["N", 0.6706, 0.6698, 0.5572], ["N", 0.8354, 0.0016, 0.5574], ["N", 0.6699, 0.1692, 0.5574], ["N", 0.8362, 0.4978, 0.5591], ["N", 0.0049, 0.8325, 0.5582], ["N", 0.0094, 0.3369, 0.561], ["Ga", 0.1664, 0.6667, 0.5177], ["Ga", 0.3339, 0.9992, 0.5176], ["Ga", 0.1651, 0.1662, 0.5185], ["Ga", 0.3329, 0.499, 0.5186], ["Ga", 0.4998, 0.8344, 0.5175], ["Ga", 0.4997, 0.3327, 0.5178], ["Ga", 0.6661, 0.6674, 0.5173], ["Ga", 0.8339, 0.0008, 0.5182], ["Ga", 0.6668, 0.1661, 0.5182], ["Ga", 0.8346, 0.4981, 0.5183], ["Ga", 0.0028, 0.8352, 0.5178], ["Ga", 0.0022, 0.3344, 0.5201], ["N", 0.0, 0.5, 0.5049], ["N", 0.1667, 0.8333, 0.5049], ["N", 0.0, 0.0, 0.5049], ["N", 0.1667, 0.3333, 0.5049], ["N", 0.3333, 0.6667, 0.5049], ["N", 0.3333, 0.1667, 0.5049], ["N", 0.5, 0.5, 0.5049], ["N", 0.6667, 0.8333, 0.5049], ["N", 0.5, 0.0, 0.5049], ["N", 0.6667, 0.3333, 0.5049], ["N", 0.8333, 0.6667, 0.5049], ["N", 0.8333, 0.1667, 0.5049], ["Ga", 0.0, 0.5, 0.4651], ["Ga", 0.1667, 0.8333, 0.4651], ["Ga", 0.0, 0.0, 0.4651], ["Ga", 0.1667, 0.3333, 0.4651], ["Ga", 0.3333, 0.6667, 0.4651], ["Ga", 0.3333, 0.1667, 0.4651], ["Ga", 0.5, 0.5, 0.4651], ["Ga", 0.6667, 0.8333, 0.4651], ["Ga", 0.5, 0.0, 0.4651], ["Ga", 0.6667, 0.3333, 0.4651], ["Ga", 0.8333, 0.6667, 0.4651], ["Ga", 0.8333, 0.1667, 0.4651], ["N", 0.1667, 0.6667, 0.4521], ["N", 0.3333, 1.0, 0.4521], ["N", 0.1667, 0.1667, 0.4521], ["N", 0.3333, 0.5, 0.4521], ["N", 0.5, 0.8333, 0.4521], ["N", 0.5, 0.3333, 0.4521], ["N", 0.6667, 0.6667, 0.4521], ["N", 0.8333, 1.0, 0.4521], ["N", 0.6667, 0.1667, 0.4521], ["N", 0.8333, 0.5, 0.4521], ["N", 0.0, 0.8333, 0.4521], ["N", 1.0, 0.3333, 0.4521], ["Ga", 0.1667, 0.6667, 0.4123], ["Ga", 0.3333, 1.0, 0.4123], ["Ga", 0.1667, 0.1667, 0.4123], ["Ga", 0.3333, 0.5, 0.4123], ["Ga", 0.5, 0.8333, 0.4123], ["Ga", 0.5, 0.3333, 0.4123], ["Ga", 0.6667, 0.6667, 0.4123], ["Ga", 0.8333, 1.0, 0.4123], ["Ga", 0.6667, 0.1667, 0.4123], ["Ga", 0.8333, 0.5, 0.4123], ["Ga", 0.0, 0.8333, 0.4123], ["Ga", 1.0, 0.3333, 0.4123], ["N", 0.0, 0.5, 0.3992], ["N", 0.1667, 0.8333, 0.3992], ["N", 0.0, 0.0, 0.3992], ["N", 0.1667, 0.3333, 0.3992], ["N", 0.3333, 0.6667, 0.3992], ["N", 0.3333, 0.1667, 0.3992], ["N", 0.5, 0.5, 0.3992], ["N", 0.6667, 0.8333, 0.3992], ["N", 0.5, 0.0, 0.3992], ["N", 0.6667, 0.3333, 0.3992], ["N", 0.8333, 0.6667, 0.3992], ["N", 0.8333, 0.1667, 0.3992], ["Ga", 0.0, 0.5, 0.3594], ["Ga", 0.1667, 0.8333, 0.3594], ["Ga", 0.0, 0.0, 0.3594], ["Ga", 0.1667, 0.3333, 0.3594], ["Ga", 0.3333, 0.6667, 0.3594], ["Ga", 0.3333, 0.1667, 0.3594], ["Ga", 0.5, 0.5, 0.3594], ["Ga", 0.6667, 0.8333, 0.3594], ["Ga", 0.5, 0.0, 0.3594], ["Ga", 0.6667, 0.3333, 0.3594], ["Ga", 0.8333, 0.6667, 0.3594], ["Ga", 0.8333, 0.1667, 0.3594], ["N", 0.1667, 0.6667, 0.3464], ["N", 0.3333, 1.0, 0.3464], ["N", 0.1667, 0.1667, 0.3464], ["N", 0.3333, 0.5, 0.3464], ["N", 0.5, 0.8333, 0.3464], ["N", 0.5, 0.3333, 0.3464], ["N", 0.6667, 0.6667, 0.3464], ["N", 0.8333, 1.0, 0.3464], ["N", 0.6667, 0.1667, 0.3464], ["N", 0.8333, 0.5, 0.3464], ["N", 0.0, 0.8333, 0.3464], ["N", 1.0, 0.3333, 0.3464], ["H", 0.3333, 1.0, 0.3257], ["H", 0.1667, 0.1667, 0.3257], ["H", 0.3333, 0.5, 0.3257], ["H", 0.5, 0.8333, 0.3257], ["H", 0.6667, 0.6667, 0.3257], ["H", 0.6667, 0.1667, 0.3257], ["H", 0.8333, 0.5, 0.3257], ["H", 0.0, 0.8333, 0.3257], ["H", 1.0, 0.3333, 0.3257], ["Ga", 0.9951, 0.4891, 0.9994], ["Ga", 0.1597, 0.8345, 0.9993], ["Ga", 0.9942, 0.9936, 0.0003], ["Ga", 0.1617, 0.3292, 0.9993], ["Ga", 0.3292, 0.6649, 0.9988], ["Ga", 0.332, 0.1622, 0.0012], ["Ga", 0.4988, 0.4943, 0.9984], ["Ga", 0.6663, 0.8348, 0.0007], ["Ga", 0.4979, 0.0008, 0.0028], ["Ga", 0.6641, 0.3259, 0.0006], ["Ga", 0.8263, 0.6559, 1.0], ["Ga", 0.8327, 0.1621, 0.0023], ["N", 0.1606, 0.6638, 0.0109], ["N", 0.3276, 0.9945, 0.0144], ["N", 0.1634, 0.1624, 0.0119], ["N", 0.3326, 0.4972, 0.0108], ["N", 0.4961, 0.8302, 0.0124], ["N", 0.4987, 0.3317, 0.0138], ["N", 0.6623, 0.6637, 0.0118], ["N", 0.8315, 0.9955, 0.0149], ["N", 0.6688, 0.1652, 0.0147], ["N", 0.8316, 0.4936, 0.0129], ["N", 0.9887, 0.8242, 0.0135], ["N", 0.0002, 0.3298, 0.0147], ["Ga", 0.1656, 0.6664, 0.0519], ["Ga", 0.3321, 0.9992, 0.0534], ["Ga", 0.1661, 0.1662, 0.0524], ["Ga", 0.3336, 0.4994, 0.0519], ["Ga", 0.4995, 0.8327, 0.0527], ["Ga", 0.5002, 0.3336, 0.053], ["Ga", 0.6663, 0.6662, 0.0523], ["Ga", 0.8336, 0.9996, 0.0536], ["Ga", 0.6677, 0.1674, 0.0537], ["Ga", 0.8335, 0.4991, 0.0527], ["Ga", 0.9984, 0.832, 0.0529], ["Ga", 0.0004, 0.3333, 0.0534], ["N", 0.0, 0.5, 0.0659], ["N", 0.1667, 0.8333, 0.0659], ["N", 0.0, 0.0, 0.0659], ["N", 0.1667, 0.3333, 0.0659], ["N", 0.3333, 0.6667, 0.0659], ["N", 0.3333, 0.1667, 0.0659], ["N", 0.5, 0.5, 0.0659], ["N", 0.6667, 0.8333, 0.0659], ["N", 0.5, 0.0, 0.0659], ["N", 0.6667, 0.3333, 0.0659], ["N", 0.8333, 0.6667, 0.0659], ["N", 0.8333, 0.1667, 0.0659], ["Ga", 0.0, 0.5, 0.1057], ["Ga", 0.1667, 0.8333, 0.1057], ["Ga", 0.0, 0.0, 0.1057], ["Ga", 0.1667, 0.3333, 0.1057], ["Ga", 0.3333, 0.6667, 0.1057], ["Ga", 0.3333, 0.1667, 0.1057], ["Ga", 0.5, 0.5, 0.1057], ["Ga", 0.6667, 0.8333, 0.1057], ["Ga", 0.5, 0.0, 0.1057], ["Ga", 0.6667, 0.3333, 0.1057], ["Ga", 0.8333, 0.6667, 0.1057], ["Ga", 0.8333, 0.1667, 0.1057], ["N", 0.1667, 0.6667, 0.1187], ["N", 0.3333, 1.0, 0.1187], ["N", 0.1667, 0.1667, 0.1187], ["N", 0.3333, 0.5, 0.1187], ["N", 0.5, 0.8333, 0.1187], ["N", 0.5, 0.3333, 0.1187], ["N", 0.6667, 0.6667, 0.1187], ["N", 0.8333, 1.0, 0.1187], ["N", 0.6667, 0.1667, 0.1187], ["N", 0.8333, 0.5, 0.1187], ["N", 0.0, 0.8333, 0.1187], ["N", 1.0, 0.3333, 0.1187], ["Ga", 0.1667, 0.6667, 0.1585], ["Ga", 0.3333, 1.0, 0.1585], ["Ga", 0.1667, 0.1667, 0.1585], ["Ga", 0.3333, 0.5, 0.1585], ["Ga", 0.5, 0.8333, 0.1585], ["Ga", 0.5, 0.3333, 0.1585], ["Ga", 0.6667, 0.6667, 0.1585], ["Ga", 0.8333, 1.0, 0.1585], ["Ga", 0.6667, 0.1667, 0.1585], ["Ga", 0.8333, 0.5, 0.1585], ["Ga", 0.0, 0.8333, 0.1585], ["Ga", 1.0, 0.3333, 0.1585], ["N", 0.0, 0.5, 0.1715], ["N", 0.1667, 0.8333, 0.1715], ["N", 0.0, 0.0, 0.1715], ["N", 0.1667, 0.3333, 0.1715], ["N", 0.3333, 0.6667, 0.1715], ["N", 0.3333, 0.1667, 0.1715], ["N", 0.5, 0.5, 0.1715], ["N", 0.6667, 0.8333, 0.1715], ["N", 0.5, 0.0, 0.1715], ["N", 0.6667, 0.3333, 0.1715], ["N", 0.8333, 0.6667, 0.1715], ["N", 0.8333, 0.1667, 0.1715], ["Ga", 0.0, 0.5, 0.2113], ["Ga", 0.1667, 0.8333, 0.2113], ["Ga", 0.0, 0.0, 0.2113], ["Ga", 0.1667, 0.3333, 0.2113], ["Ga", 0.3333, 0.6667, 0.2113], ["Ga", 0.3333, 0.1667, 0.2113], ["Ga", 0.5, 0.5, 0.2113], ["Ga", 0.6667, 0.8333, 0.2113], ["Ga", 0.5, 0.0, 0.2113], ["Ga", 0.6667, 0.3333, 0.2113], ["Ga", 0.8333, 0.6667, 0.2113], ["Ga", 0.8333, 0.1667, 0.2113], ["N", 0.1667, 0.6667, 0.2244], ["N", 0.3333, 1.0, 0.2244], ["N", 0.1667, 0.1667, 0.2244], ["N", 0.3333, 0.5, 0.2244], ["N", 0.5, 0.8333, 0.2244], ["N", 0.5, 0.3333, 0.2244], ["N", 0.6667, 0.6667, 0.2244], ["N", 0.8333, 1.0, 0.2244], ["N", 0.6667, 0.1667, 0.2244], ["N", 0.8333, 0.5, 0.2244], ["N", 0.0, 0.8333, 0.2244], ["N", 1.0, 0.3333, 0.2244], ["H", 0.3333, 1.0, 0.2451], ["H", 0.1667, 0.1667, 0.2451], ["H", 0.3333, 0.5, 0.2451], ["H", 0.5, 0.8333, 0.2451], ["H", 0.6667, 0.6667, 0.2451], ["H", 0.6667, 0.1667, 0.2451], ["H", 0.8333, 0.5, 0.2451], ["H", 0.0, 0.8333, 0.2451], ["H", 1.0, 0.3333, 0.2451], ["O", 0.2915, 0.9065, 0.7352], ["N", 0.1402, 0.8811, 0.9639], ["O", 0.7624, 0.5481, 0.6358], ["N", 0.5007, 0.3629, 0.6475], ["O", 0.9919, 0.8408, 0.9188], ["O", 0.0189, 0.4211, 0.7988], ["P", 0.6046, 0.508, 0.8147], ["P", 0.2005, 0.6866, 0.6178], ["O", 0.5245, 0.5896, 0.814], ["O", 0.8917, 0.2152, 0.7671], ["O", 0.0118, 0.5604, 0.7187], ["O", 0.8176, 0.9618, 0.648], ["O", 0.9597, 0.4175, 0.9636], ["O", 0.9119, 0.5431, 0.9085], ["P", 0.6143, 0.4379, 0.6243], ["O", 0.7175, 0.5164, 0.7366], ["P", 0.3784, 0.7542, 0.6678], ["P", 0.668, 0.5879, 0.7566], ["N", 0.4213, 0.6422, 0.6745], ["O", 0.7375, 0.4748, 0.8704], ["O", 0.1159, 0.3224, 0.6595], ["O", 0.5958, 0.3192, 0.6943], ["O", 0.9623, 0.1108, 0.8706], ["P", 0.3038, 0.6281, 0.8807], ["P", 0.465, 0.7009, 0.8117], ["O", 0.2623, 0.6608, 0.735], ["O", 0.536, 0.4933, 0.96], ["P", 0.6575, 0.4726, 0.9507], ["Hf", 0.7964, 0.4137, 0.7148], ["O", 0.5327, 0.3683, 0.8259], ["O", 0.4925, 0.7468, 0.782], ["O", 0.7386, 0.2083, 0.7281], ["O", 0.7666, 0.7464, 0.7595], ["P", 0.4884, 0.3456, 0.6805], ["O", 0.6303, 0.8334, 0.6055], ["O", 0.4363, 0.7749, 0.8767], ["P", 0.8039, 0.6542, 0.6614], ["N", 0.6355, 0.3223, 0.9612], ["O", 0.8218, 0.579, 0.685], ["Hf", 0.6205, 0.8105, 0.749], ["O", 0.129, 0.3277, 0.9619], ["O", 0.691, 0.8835, 0.9638], ["N", 0.4669, 0.1316, 0.9214], ["O", 0.9325, 0.5272, 0.8357], ["N", 0.1652, 0.6291, 0.8717], ["O", 0.1597, 0.4608, 0.7023], ["O", 0.5282, 0.5759, 0.7505], ["O", 0.5049, 0.4844, 0.6949], ["P", 0.3444, 0.8224, 0.7233], ["O", 0.1221, 0.3006, 0.8354], ["O", 0.3273, 0.6603, 0.9615], ["N", 0.4156, 0.8693, 0.9287], ["O", 0.568, 0.519, 0.6059], ["P", 0.7639, 0.1143, 0.7474], ["N", 0.9967, 0.1974, 0.7045], ["Hf", 0.8292, 0.1556, 0.8898], ["O", 0.9173, 0.287, 0.8552], ["P", 0.3794, 0.9721, 0.9129], ["P", 0.4923, 0.1692, 0.9526], ["N", 0.2615, 0.9218, 0.8921], ["O", 0.6604, 0.6616, 0.6626], ["O", 0.6609, 0.5124, 0.7847], ["P", 0.7693, 0.4365, 0.8994], ["O", 0.241, 0.6923, 0.6495], ["O", 0.9439, 0.7187, 0.8644], ["O", 0.8009, 0.1431, 0.6078], ["P", 0.9282, 0.0387, 0.7107], ["O", 0.3057, 0.612, 0.816], ["O", 0.153, 0.6806, 0.9302], ["N", 0.8624, 0.1513, 0.9643], ["O", 0.3341, 0.0442, 0.6486], ["N", 0.4956, 0.0217, 0.6097], ["N", 0.0498, 0.5706, 0.6104], ["N", 0.9534, 0.9686, 0.9606], ["O", 0.7946, 0.5951, 0.9622], ["O", 0.974, 0.293, 0.9207], ["O", 0.8125, 0.0076, 0.9201], ["O", 0.3167, 0.6079, 0.9129], ["P", 0.5517, 0.6396, 0.6861], ["O", 0.753, 0.6103, 0.8295], ["P", 0.8512, 0.5851, 0.849], ["O", 0.4928, 0.8531, 0.7252], ["O", 0.5172, 0.0629, 0.9679], ["P", 0.8235, 0.0001, 0.9503], ["Hf", 0.121, 0.4831, 0.8378], ["O", 0.9337, 0.9185, 0.6069], ["P", 0.3503, 0.0025, 0.6202], ["N", 0.5519, 0.8256, 0.8309], ["Hf", 0.2636, 0.2114, 0.6404], ["P", 0.9589, 0.3778, 0.7712], ["P", 0.031, 0.8914, 0.9471], ["P", 0.3019, 0.7108, 0.9341], ["O", 0.643, 0.3371, 0.6081], ["O", 0.3254, 0.6765, 0.6055], ["N", 0.9232, 0.7981, 0.6529], ["P", 0.5922, 0.8401, 0.8623], ["O", 0.6625, 0.4625, 0.9187], ["O", 0.915, 0.3514, 0.6832], ["O", 0.6466, 0.011, 0.7651], ["N", 0.2204, 0.8445, 0.6099], ["O", 0.6349, 0.7393, 0.7083], ["O", 0.2389, 0.3071, 0.6086], ["O", 0.0924, 0.4333, 0.751], ["Hf", 0.084, 0.734, 0.894], ["P", 0.0379, 0.3243, 0.684], ["O", 0.7381, 0.2882, 0.8993], ["O", 0.4983, 0.8899, 0.6574], ["P", 0.9863, 0.3039, 0.9512], ["O", 0.075, 0.0548, 0.6464], ["N", 0.8058, 0.0058, 0.7332], ["P", 0.972, 0.1839, 0.8426], ["O", 0.3653, 0.1767, 0.9642], ["O", 0.8896, 0.0897, 0.8205], ["O", 0.2973, 0.5079, 0.8652], ["O", 0.306, 0.7904, 0.6918], ["O", 0.8636, 0.4234, 0.7593], ["Hf", 0.6611, 0.9836, 0.6282], ["O", 0.6647, 0.7677, 0.8722], ["P", 0.1263, 0.5313, 0.7259], ["O", 0.3333, 0.2415, 0.6824], ["O", 0.6578, 0.9954, 0.8724], ["O", 0.3105, 0.1114, 0.6054], ["P", 0.9324, 0.9313, 0.6386]]}, "structure_after_r2scan": {"lattice_angstrom": [[9.567, 5.524, 0.0], [-9.567, 5.524, 0.0], [0.0, 0.0, 49.158]], "sites_fractional": [["Ga", 0.0112, 0.5081, 0.5748], ["Ga", 0.1747, 0.8339, 0.5701], ["Ga", 0.9952, 0.9967, 0.5722], ["Ga", 0.1781, 0.3307, 0.5757], ["Ga", 0.3375, 0.6693, 0.5687], ["Ga", 0.3308, 0.1623, 0.5675], ["Ga", 0.5048, 0.5013, 0.5701], ["Ga", 0.6671, 0.8372, 0.57], ["Ga", 0.503, 0.0038, 0.5704], ["Ga", 0.6657, 0.3317, 0.5711], ["Ga", 0.8365, 0.6675, 0.5657], ["Ga", 0.8359, 0.1701, 0.5718], ["N", 0.1696, 0.6677, 0.5561], ["N", 0.3356, 0.9994, 0.5556], ["N", 0.1618, 0.1613, 0.5581], ["N", 0.3375, 0.4994, 0.5587], ["N", 0.5013, 0.8367, 0.5564], ["N", 0.4995, 0.3323, 0.5574], ["N", 0.6708, 0.6704, 0.5571], ["N", 0.8357, 0.0025, 0.5575], ["N", 0.6699, 0.1714, 0.5572], ["N", 0.8369, 0.4991, 0.5592], ["N", 0.005, 0.8345, 0.5585], ["N", 0.0104, 0.3381, 0.5612], ["Ga", 0.1665, 0.6665, 0.5176], ["Ga", 0.3341, 0.9993, 0.5171], ["Ga", 0.1648, 0.1664, 0.5184], ["Ga", 0.3327, 0.4989, 0.5186], ["Ga", 0.4997, 0.8342, 0.5176], ["Ga", 0.5003, 0.3331, 0.5178], ["Ga", 0.6662, 0.6677, 0.5173], ["Ga", 0.8338, 0.001, 0.5183], ["Ga", 0.667, 0.1669, 0.5181], ["Ga", 0.8345, 0.4982, 0.5183], ["Ga", 0.0025, 0.8355, 0.5178], ["Ga", 0.0025, 0.3346, 0.5201], ["N", 0.0, 0.5, 0.5049], ["N", 0.1667, 0.8333, 0.5049], ["N", 0.0, 0.0, 0.5049], ["N", 0.1667, 0.3333, 0.5049], ["N", 0.3333, 0.6667, 0.5049], ["N", 0.3333, 0.1667, 0.5049], ["N", 0.5, 0.5, 0.5049], ["N", 0.6667, 0.8333, 0.5049], ["N", 0.5, 0.0, 0.5049], ["N", 0.6667, 0.3333, 0.5049], ["N", 0.8333, 0.6667, 0.5049], ["N", 0.8333, 0.1667, 0.5049], ["Ga", 0.0, 0.5, 0.4651], ["Ga", 0.1667, 0.8333, 0.4651], ["Ga", 0.0, 0.0, 0.4651], ["Ga", 0.1667, 0.3333, 0.4651], ["Ga", 0.3333, 0.6667, 0.4651], ["Ga", 0.3333, 0.1667, 0.4651], ["Ga", 0.5, 0.5, 0.4651], ["Ga", 0.6667, 0.8333, 0.4651], ["Ga", 0.5, 0.0, 0.4651], ["Ga", 0.6667, 0.3333, 0.4651], ["Ga", 0.8333, 0.6667, 0.4651], ["Ga", 0.8333, 0.1667, 0.4651], ["N", 0.1667, 0.6667, 0.4521], ["N", 0.3333, 1.0, 0.4521], ["N", 0.1667, 0.1667, 0.4521], ["N", 0.3333, 0.5, 0.4521], ["N", 0.5, 0.8333, 0.4521], ["N", 0.5, 0.3333, 0.4521], ["N", 0.6667, 0.6667, 0.4521], ["N", 0.8333, 1.0, 0.4521], ["N", 0.6667, 0.1667, 0.4521], ["N", 0.8333, 0.5, 0.4521], ["N", 0.0, 0.8333, 0.4521], ["N", 1.0, 0.3333, 0.4521], ["Ga", 0.1667, 0.6667, 0.4123], ["Ga", 0.3333, 1.0, 0.4123], ["Ga", 0.1667, 0.1667, 0.4123], ["Ga", 0.3333, 0.5, 0.4123], ["Ga", 0.5, 0.8333, 0.4123], ["Ga", 0.5, 0.3333, 0.4123], ["Ga", 0.6667, 0.6667, 0.4123], ["Ga", 0.8333, 1.0, 0.4123], ["Ga", 0.6667, 0.1667, 0.4123], ["Ga", 0.8333, 0.5, 0.4123], ["Ga", 0.0, 0.8333, 0.4123], ["Ga", 1.0, 0.3333, 0.4123], ["N", 0.0, 0.5, 0.3992], ["N", 0.1667, 0.8333, 0.3992], ["N", 0.0, 0.0, 0.3992], ["N", 0.1667, 0.3333, 0.3992], ["N", 0.3333, 0.6667, 0.3992], ["N", 0.3333, 0.1667, 0.3992], ["N", 0.5, 0.5, 0.3992], ["N", 0.6667, 0.8333, 0.3992], ["N", 0.5, 0.0, 0.3992], ["N", 0.6667, 0.3333, 0.3992], ["N", 0.8333, 0.6667, 0.3992], ["N", 0.8333, 0.1667, 0.3992], ["Ga", 0.0, 0.5, 0.3594], ["Ga", 0.1667, 0.8333, 0.3594], ["Ga", 0.0, 0.0, 0.3594], ["Ga", 0.1667, 0.3333, 0.3594], ["Ga", 0.3333, 0.6667, 0.3594], ["Ga", 0.3333, 0.1667, 0.3594], ["Ga", 0.5, 0.5, 0.3594], ["Ga", 0.6667, 0.8333, 0.3594], ["Ga", 0.5, 0.0, 0.3594], ["Ga", 0.6667, 0.3333, 0.3594], ["Ga", 0.8333, 0.6667, 0.3594], ["Ga", 0.8333, 0.1667, 0.3594], ["N", 0.1667, 0.6667, 0.3464], ["N", 0.3333, 1.0, 0.3464], ["N", 0.1667, 0.1667, 0.3464], ["N", 0.3333, 0.5, 0.3464], ["N", 0.5, 0.8333, 0.3464], ["N", 0.5, 0.3333, 0.3464], ["N", 0.6667, 0.6667, 0.3464], ["N", 0.8333, 1.0, 0.3464], ["N", 0.6667, 0.1667, 0.3464], ["N", 0.8333, 0.5, 0.3464], ["N", 0.0, 0.8333, 0.3464], ["N", 1.0, 0.3333, 0.3464], ["H", 0.3333, 1.0, 0.3257], ["H", 0.1667, 0.1667, 0.3257], ["H", 0.3333, 0.5, 0.3257], ["H", 0.5, 0.8333, 0.3257], ["H", 0.6667, 0.6667, 0.3257], ["H", 0.6667, 0.1667, 0.3257], ["H", 0.8333, 0.5, 0.3257], ["H", 0.0, 0.8333, 0.3257], ["H", 1.0, 0.3333, 0.3257], ["Ga", 0.9967, 0.4937, 0.9997], ["Ga", 0.1613, 0.8393, 0.9991], ["Ga", 0.9952, 0.9973, 0.0002], ["Ga", 0.1634, 0.333, 0.9994], ["Ga", 0.3303, 0.6694, 0.9984], ["Ga", 0.3336, 0.1659, 0.001], ["Ga", 0.5006, 0.4985, 0.9984], ["Ga", 0.6679, 0.8393, 0.0003], ["Ga", 0.5, 0.0051, 0.0025], ["Ga", 0.6661, 0.3307, 0.0007], ["Ga", 0.8281, 0.6602, 0.0001], ["Ga", 0.8347, 0.1667, 0.0023], ["N", 0.1621, 0.668, 0.0111], ["N", 0.3297, 0.9983, 0.0143], ["N", 0.165, 0.1659, 0.0118], ["N", 0.3341, 0.5016, 0.0107], ["N", 0.4979, 0.8343, 0.0122], ["N", 0.5001, 0.3355, 0.0138], ["N", 0.6639, 0.6683, 0.0118], ["N", 0.833, 0.9997, 0.0148], ["N", 0.6706, 0.1696, 0.0147], ["N", 0.8329, 0.4975, 0.0131], ["N", 0.9899, 0.8283, 0.0135], ["N", 0.002, 0.3338, 0.0148], ["Ga", 0.1657, 0.6671, 0.0518], ["Ga", 0.3323, 0.9996, 0.0533], ["Ga", 0.1663, 0.1667, 0.0523], ["Ga", 0.3337, 0.5001, 0.0518], ["Ga", 0.4997, 0.8332, 0.0525], ["Ga", 0.5002, 0.334, 0.053], ["Ga", 0.6664, 0.6669, 0.0522], ["Ga", 0.8336, 0.9999, 0.0536], ["Ga", 0.6678, 0.1678, 0.0537], ["Ga", 0.8336, 0.4995, 0.0528], ["Ga", 0.9984, 0.8325, 0.0528], ["Ga", 0.0005, 0.3336, 0.0535], ["N", 0.0, 0.5, 0.0659], ["N", 0.1667, 0.8333, 0.0659], ["N", 0.0, 0.0, 0.0659], ["N", 0.1667, 0.3333, 0.0659], ["N", 0.3333, 0.6667, 0.0659], ["N", 0.3333, 0.1667, 0.0659], ["N", 0.5, 0.5, 0.0659], ["N", 0.6667, 0.8333, 0.0659], ["N", 0.5, 0.0, 0.0659], ["N", 0.6667, 0.3333, 0.0659], ["N", 0.8333, 0.6667, 0.0659], ["N", 0.8333, 0.1667, 0.0659], ["Ga", 0.0, 0.5, 0.1057], ["Ga", 0.1667, 0.8333, 0.1057], ["Ga", 0.0, 0.0, 0.1057], ["Ga", 0.1667, 0.3333, 0.1057], ["Ga", 0.3333, 0.6667, 0.1057], ["Ga", 0.3333, 0.1667, 0.1057], ["Ga", 0.5, 0.5, 0.1057], ["Ga", 0.6667, 0.8333, 0.1057], ["Ga", 0.5, 0.0, 0.1057], ["Ga", 0.6667, 0.3333, 0.1057], ["Ga", 0.8333, 0.6667, 0.1057], ["Ga", 0.8333, 0.1667, 0.1057], ["N", 0.1667, 0.6667, 0.1187], ["N", 0.3333, 1.0, 0.1187], ["N", 0.1667, 0.1667, 0.1187], ["N", 0.3333, 0.5, 0.1187], ["N", 0.5, 0.8333, 0.1187], ["N", 0.5, 0.3333, 0.1187], ["N", 0.6667, 0.6667, 0.1187], ["N", 0.8333, 1.0, 0.1187], ["N", 0.6667, 0.1667, 0.1187], ["N", 0.8333, 0.5, 0.1187], ["N", 0.0, 0.8333, 0.1187], ["N", 1.0, 0.3333, 0.1187], ["Ga", 0.1667, 0.6667, 0.1585], ["Ga", 0.3333, 1.0, 0.1585], ["Ga", 0.1667, 0.1667, 0.1585], ["Ga", 0.3333, 0.5, 0.1585], ["Ga", 0.5, 0.8333, 0.1585], ["Ga", 0.5, 0.3333, 0.1585], ["Ga", 0.6667, 0.6667, 0.1585], ["Ga", 0.8333, 1.0, 0.1585], ["Ga", 0.6667, 0.1667, 0.1585], ["Ga", 0.8333, 0.5, 0.1585], ["Ga", 0.0, 0.8333, 0.1585], ["Ga", 1.0, 0.3333, 0.1585], ["N", 0.0, 0.5, 0.1715], ["N", 0.1667, 0.8333, 0.1715], ["N", 0.0, 0.0, 0.1715], ["N", 0.1667, 0.3333, 0.1715], ["N", 0.3333, 0.6667, 0.1715], ["N", 0.3333, 0.1667, 0.1715], ["N", 0.5, 0.5, 0.1715], ["N", 0.6667, 0.8333, 0.1715], ["N", 0.5, 0.0, 0.1715], ["N", 0.6667, 0.3333, 0.1715], ["N", 0.8333, 0.6667, 0.1715], ["N", 0.8333, 0.1667, 0.1715], ["Ga", 0.0, 0.5, 0.2113], ["Ga", 0.1667, 0.8333, 0.2113], ["Ga", 0.0, 0.0, 0.2113], ["Ga", 0.1667, 0.3333, 0.2113], ["Ga", 0.3333, 0.6667, 0.2113], ["Ga", 0.3333, 0.1667, 0.2113], ["Ga", 0.5, 0.5, 0.2113], ["Ga", 0.6667, 0.8333, 0.2113], ["Ga", 0.5, 0.0, 0.2113], ["Ga", 0.6667, 0.3333, 0.2113], ["Ga", 0.8333, 0.6667, 0.2113], ["Ga", 0.8333, 0.1667, 0.2113], ["N", 0.1667, 0.6667, 0.2244], ["N", 0.3333, 1.0, 0.2244], ["N", 0.1667, 0.1667, 0.2244], ["N", 0.3333, 0.5, 0.2244], ["N", 0.5, 0.8333, 0.2244], ["N", 0.5, 0.3333, 0.2244], ["N", 0.6667, 0.6667, 0.2244], ["N", 0.8333, 1.0, 0.2244], ["N", 0.6667, 0.1667, 0.2244], ["N", 0.8333, 0.5, 0.2244], ["N", 0.0, 0.8333, 0.2244], ["N", 1.0, 0.3333, 0.2244], ["H", 0.3333, 1.0, 0.2451], ["H", 0.1667, 0.1667, 0.2451], ["H", 0.3333, 0.5, 0.2451], ["H", 0.5, 0.8333, 0.2451], ["H", 0.6667, 0.6667, 0.2451], ["H", 0.6667, 0.1667, 0.2451], ["H", 0.8333, 0.5, 0.2451], ["H", 0.0, 0.8333, 0.2451], ["H", 1.0, 0.3333, 0.2451], ["O", 0.3025, 0.9521, 0.7323], ["N", 0.1411, 0.8916, 0.9643], ["O", 0.7596, 0.5654, 0.6364], ["N", 0.5027, 0.3701, 0.648], ["O", 0.9962, 0.8586, 0.9186], ["O", 0.0229, 0.4461, 0.7981], ["P", 0.5943, 0.5341, 0.8176], ["P", 0.2006, 0.6878, 0.6181], ["O", 0.5369, 0.6374, 0.8169], ["O", 0.8908, 0.24, 0.7669], ["O", 0.9855, 0.5957, 0.7217], ["O", 0.8227, 0.9818, 0.6486], ["O", 0.9662, 0.4289, 0.9637], ["O", 0.9137, 0.5624, 0.9083], ["P", 0.6153, 0.4481, 0.6247], ["O", 0.6876, 0.5257, 0.7392], ["P", 0.3759, 0.7688, 0.6682], ["P", 0.642, 0.601, 0.7589], ["N", 0.4104, 0.6534, 0.6768], ["O", 0.7387, 0.4911, 0.8702], ["O", 0.0567, 0.3675, 0.6555], ["O", 0.5774, 0.3257, 0.6967], ["O", 0.9647, 0.1288, 0.8697], ["P", 0.3029, 0.6414, 0.8805], ["P", 0.464, 0.7318, 0.8119], ["O", 0.2423, 0.6948, 0.7342], ["O", 0.5378, 0.5002, 0.9601], ["P", 0.6604, 0.4813, 0.9509], ["Hf", 0.7715, 0.4321, 0.7175], ["O", 0.5135, 0.4032, 0.8317], ["O", 0.4891, 0.7748, 0.7825], ["O", 0.7243, 0.2278, 0.7303], ["O", 0.7478, 0.7575, 0.7625], ["P", 0.4795, 0.3581, 0.6809], ["O", 0.6349, 0.8384, 0.6057], ["O", 0.4389, 0.7881, 0.8771], ["P", 0.7925, 0.6702, 0.662], ["N", 0.6402, 0.3317, 0.9613], ["O", 0.7955, 0.5931, 0.6867], ["Hf", 0.6153, 0.8318, 0.7488], ["O", 0.1322, 0.3348, 0.962], ["O", 0.694, 0.8937, 0.9636], ["N", 0.4783, 0.1464, 0.9213], ["O", 0.933, 0.5449, 0.8355], ["N", 0.1674, 0.6485, 0.8716], ["O", 0.129, 0.5028, 0.6999], ["O", 0.5075, 0.5969, 0.7513], ["O", 0.4985, 0.4978, 0.6947], ["P", 0.341, 0.8535, 0.7221], ["O", 0.1207, 0.3195, 0.8335], ["O", 0.3246, 0.6732, 0.9612], ["N", 0.419, 0.8835, 0.9286], ["O", 0.563, 0.5222, 0.6059], ["P", 0.7601, 0.1378, 0.7481], ["N", 0.983, 0.2379, 0.7018], ["Hf", 0.8354, 0.1741, 0.8904], ["O", 0.9234, 0.3099, 0.856], ["P", 0.3835, 0.9875, 0.9131], ["P", 0.4985, 0.1784, 0.9526], ["N", 0.2655, 0.9407, 0.8924], ["O", 0.6494, 0.6789, 0.6619], ["O", 0.6253, 0.5191, 0.7867], ["P", 0.7726, 0.4535, 0.8991], ["O", 0.2395, 0.7029, 0.6495], ["O", 0.9436, 0.7362, 0.8642], ["O", 0.7967, 0.1494, 0.6073], ["P", 0.9191, 0.0784, 0.7073], ["O", 0.3064, 0.6419, 0.8171], ["O", 0.1553, 0.6983, 0.9294], ["N", 0.8647, 0.1615, 0.9642], ["O", 0.3348, 0.0426, 0.6477], ["N", 0.4959, 0.0223, 0.6086], ["N", 0.0471, 0.5731, 0.6108], ["N", 0.9557, 0.9794, 0.9608], ["O", 0.7967, 0.6036, 0.9623], ["O", 0.9799, 0.3059, 0.9209], ["O", 0.8168, 0.0207, 0.92], ["O", 0.3165, 0.6216, 0.9126], ["P", 0.5455, 0.6541, 0.6867], ["O", 0.7536, 0.6267, 0.829], ["P", 0.8513, 0.6026, 0.8487], ["O", 0.483, 0.8677, 0.7258], ["O", 0.5233, 0.072, 0.968], ["P", 0.8266, 0.0109, 0.9502], ["Hf", 0.1181, 0.5029, 0.8372], ["O", 0.9448, 0.9393, 0.6082], ["P", 0.3512, 0.0016, 0.6191], ["N", 0.5458, 0.8643, 0.8311], ["Hf", 0.2734, 0.2056, 0.6391], ["P", 0.9519, 0.4023, 0.7713], ["P", 0.0341, 0.9035, 0.9473], ["P", 0.3024, 0.7249, 0.9337], ["O", 0.649, 0.35, 0.6087], ["O", 0.3199, 0.669, 0.606], ["N", 0.9186, 0.812, 0.6541], ["P", 0.5911, 0.8668, 0.8622], ["O", 0.6634, 0.473, 0.9187], ["O", 0.8751, 0.382, 0.6866], ["O", 0.6495, 0.0286, 0.7661], ["N", 0.2226, 0.8436, 0.6087], ["O", 0.6323, 0.754, 0.7087], ["O", 0.2367, 0.3035, 0.6093], ["O", 0.0779, 0.4635, 0.7493], ["Hf", 0.0865, 0.7534, 0.8935], ["P", 0.0043, 0.367, 0.683], ["O", 0.7458, 0.3064, 0.899], ["O", 0.4989, 0.8982, 0.6566], ["P", 0.9906, 0.314, 0.9515], ["O", 0.0788, 0.0725, 0.6489], ["N", 0.8039, 0.0349, 0.7315], ["P", 0.9731, 0.2054, 0.8422], ["O", 0.3697, 0.1823, 0.9642], ["O", 0.8826, 0.1113, 0.8207], ["O", 0.2953, 0.5214, 0.8649], ["O", 0.3075, 0.8191, 0.6905], ["O", 0.8482, 0.4424, 0.7622], ["Hf", 0.6629, 0.989, 0.6279], ["O", 0.6698, 0.7946, 0.8684], ["P", 0.1032, 0.5682, 0.7257], ["O", 0.3235, 0.2542, 0.6812], ["O", 0.6561, 0.0174, 0.8742], ["O", 0.3117, 0.1095, 0.6042], ["P", 0.9372, 0.9493, 0.6399]]}, "definitions": "The barrier for holes is the channel's valence edge less the insulator's, and that for electrons is the insulator's conduction edge less the channel's. By our own rule, the glass's valence edge passes over one filled level for every 20 anions, which in oxides usually puts it 0.2 to 0.7 eV under the highest, and with nitrogen can put it further. Its conduction edge passes over up to as many empty levels that are spread over fewer than ten atoms.", "notes_on_the_results": {"why_null": "Most of this design's stacks have no gap, so charge can cross their interfaces and pin the line-up. The mean barriers are left null, as are those of each stack with no gap."}, "run_times": ["r²SCAN and HSE06 on the channel's crystal (4 atoms): 11 s on 16 vCPUs (Intel Xeon).", "melt, quench and vibrations of the glass with PET-MAD, 6 runs (111 atoms): 1,717 to 2,786 s each on 4 vCPUs (AMD EPYC).", "r²SCAN relaxation of the glass in the DFT code, 4 runs (111 atoms): 376 to 580 s each on 16 vCPUs (AMD EPYC).", "levels of the glass in the DFT code, once with HSE06 and twice with dielectric-dependent PBE0, 4 runs (111 atoms): 298 to 375 s each on 16 vCPUs (AMD EPYC, Intel Xeon).", "r²SCAN relaxation of the glass in the DFT code, with no result, 2 runs: 558 to 807 s each on 16 vCPUs (AMD EPYC).", "melt and quench of the insulator on the channel with PET-MAD, 10 runs (291 atoms): 1,017 to 2,329 s each on 16 vCPUs (AMD EPYC).", "r²SCAN relaxation of the stack in the DFT code, 10 runs (381 atoms): 634 to 2,368 s each on 16 vCPUs (Intel Xeon)."]}